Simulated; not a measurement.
{"formula": "Sc3CuC4", "space_group": "Immm", "property": "optical response and colour of a metal", "method": {"name": "r²SCAN", "program": "dft", "known_error": "In our tests on 21 metals, its reflectance near 633 nm missed the measured one by 4 percentage points in the median, but by 19 to 28 in copper, TiN and AuAl₂, and in an earlier test by 38 in VN."}, "notes": ["The spectrum is that of independent particles, without local fields or spin–orbit coupling. The free electrons' damping isn't calculated, but taken as 0.1 eV. The transitions between bands are smeared by 0.1 eV, and their lifetimes, which would smooth peaks and dips, are left out.", "A reflectance is a flat surface's at normal incidence, and the colour is that of its mirror reflection in daylight. They and ε are means over polarisations. The film is free-standing and has that mean ε, and the sunlight is AM1.5G. The sphere is far smaller than the wavelength, and a value for a range is a mean over photon energy.", "The lowest plasmon is taken as the first energy at which ε₁ rises through zero with an ε₂ under 2, or under 5 if that zero is sharp. The strongest peak of energy loss can lie far higher. Over 8 eV ε₁ often grazes zero, so the plasmon can be many eV wide, and another zero could have counted. Its energy hasn't been tested against measurement."], "structure": {"cell": {"a": 3.388, "b": 4.466, "c": 12.116}, "sites": [["Sc", "2a", 0, 0, 0], ["Sc", "4j", 0.5, 0, 0.3141], ["Cu", "2c", 0.5, 0.5, 0], ["C", "8l", 0, 0.342, 0.3702]], "relaxed_in": "r²SCAN", "starting_structure": "a calculated one from the Alexandria database"}, "values": {"unscreened_plasma_energy_of_free_electrons_eV": 3.2, "least_unscreened_plasma_energy_over_polarisations_eV": 2.33, "polarisation_of_plasmon_and_onset": "along b", "lowest_plasmon_eV": 15.97, "interband_onset_eV": null, "reflectance_percent": {"450 nm": 34, "550 nm": 40, "633 nm": 46, "650 nm": 46}, "permittivity_at_633_nm": {"ε1": 0.69, "ε2": 11}, "interband_ε2": {"0.5 eV": 32, "0.75 eV": 27, "1 eV": 24, "1.25 eV": 17, "1.5 eV": 13, "2 eV": 10, "3 eV": 8.2, "5 eV": 7.6}, "colour_CIELAB": {"L*": 70, "a*": 5, "b*": 9, "C*": 10}, "sunlight_absorbed_by_an_opaque_piece_percent": 53, "daylight_through_a_10_nm_film_percent": 44, "width_of_hyperbolic_range_eV": 0.0, "absorption_of_a_small_sphere_in_water_um2_per_um3": {"400 to 700 nm": 19, "700 to 1350 nm": 8.9}, "mean_interband_ε2_from_800_to_2500_nm": 22}, "ground_state": {"method": "r²SCAN", "program": "dft", "energy_above_hull_meV_per_atom": 49, "magnetic_order": "none"}, "notes_on_the_results": {"notes": ["The free electrons' plasma energy is 3.20 eV (3.2 along a, 3.8 along b and 2.3 along c). The plasmon is given for light polarised along b, where the crystal conducts best. That polarisation's ε₁ first rises through zero at 2.49 eV, but with an ε₂ of 5.2 that is too damped to count as a plasmon. The lowest zero that is sharp, or has little loss, is the plasmon at 15.97 eV.", "Up to 8 eV, the mean ε₂ of the transitions between bands has a local peak of 7.5 at 5.1 eV. For light polarised along b, the ε₂ of the transitions between bands is already over 1 at 0.3 eV, the lowest energy that is looked at, so no onset is given. A clear window, in which it stays under 1 just above the plasmon, is looked for only where the plasmon lies under 5 eV.", "At 633 nm, by axis, ε is 5.3 + 6.2i along a, −9.1 + 10i along b and 5.9 + 16i along c. Depending on the polarisation, it reflects 28% along a, 66% along b and 45% along c, a contrast of 38 points.", "Between 0.5 and 5 eV, a small sphere of it in water absorbs with its most prominent peak at 2.31 eV, where its cross-section for each volume is 24 μm² per μm³ and ε is −2.4 + 5.5i for the polarisation that absorbs most. By 5 eV that cross-section has risen further, to 40. The sphere's plasmon needs ε₁ near −3.5 and a small ε₂.", "From 0.36 eV to 2.48 eV, ε₁ is negative for one polarisation and positive for another, and that is the widest of several such stretches. But to count as hyperbolic it has to be larger in size than ε₂ in both, and no such range is 0.05 eV wide. Within that stretch it comes nearest at 1.93 eV, where ε is 5.3 + 6.0i along a, −9.8 + 11i along b and 6.2 + 16i along c."]}, "run_times": {"this_property": ["r²SCAN single point with independent-particle optics (8 atoms, 800 k-points, 400-point k-mesh for the optics, 81 bands, k·p interpolation between the k-points): 58 s on 4 vCPUs (AMD EPYC)."]}}